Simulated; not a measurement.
{"formula": "Bi", "space_group": "Cmce", "property": "optical response and colour of a metal", "method": {"name": "r²SCAN+rVV10", "program": "dft", "known_error": "In our tests on 21 metals, its reflectance near 633 nm missed the measured one by 4 percentage points in the median, but by 19 to 28 in copper, TiN and AuAl₂, and in an earlier test by 38 in VN."}, "notes": ["The spectrum is that of independent particles, without local fields or spin–orbit coupling. The free electrons' damping isn't calculated, but taken as 0.1 eV. The transitions between bands are smeared by 0.1 eV, and their lifetimes, which would smooth peaks and dips, are left out.", "A reflectance is a flat surface's at normal incidence, and the colour is that of its mirror reflection in daylight. They and ε are means over polarisations. The film is free-standing and has that mean ε, and the sunlight is AM1.5G. The sphere is far smaller than the wavelength, and a value for a range is a mean over photon energy.", "The lowest plasmon is taken as the first energy at which ε₁ rises through zero with an ε₂ under 2, or under 5 if that zero is sharp. The strongest peak of energy loss can lie far higher. Over 8 eV ε₁ often grazes zero, so the plasmon can be many eV wide, and another zero could have counted. Its energy hasn't been tested against measurement."], "caution": "The crystal's structure or ground state is in some doubt; see the notes after the results.", "structure": {"cell": {"a": 11.598, "b": 6.644, "c": 6.58}, "sites": [["Bi", "8d", 0.1999, 0, 0], ["Bi", "8f", 0, 0.1873, 0.3422]], "relaxed_in": "r²SCAN+rVV10", "starting_structure": "a calculated one from the Materials Project"}, "values": {"unscreened_plasma_energy_of_free_electrons_eV": 6.03, "least_unscreened_plasma_energy_over_polarisations_eV": 5.72, "polarisation_of_plasmon_and_onset": "along c", "lowest_plasmon_eV": 14.31, "interband_onset_eV": null, "reflectance_percent": {"450 nm": 73, "550 nm": 75, "633 nm": 76, "650 nm": 76}, "permittivity_at_633_nm": {"ε1": -24, "ε2": 30}, "interband_ε2": {"0.5 eV": 119, "0.75 eV": 100, "1 eV": 72, "1.25 eV": 52, "1.5 eV": 45, "2 eV": 29, "3 eV": 15, "5 eV": 2.9}, "plasmonic_quality_−ε1/ε2_at_633_nm": 0.79, "colour_CIELAB": {"L*": 90, "a*": 0, "b*": 2, "C*": 2}, "sunlight_absorbed_by_an_opaque_piece_percent": 23, "daylight_through_a_10_nm_film_percent": 13, "width_of_hyperbolic_range_eV": 0.0, "absorption_of_a_small_sphere_in_water_um2_per_um3": {"400 to 700 nm": 8.6, "700 to 1350 nm": 2.3}, "mean_interband_ε2_from_800_to_2500_nm": 75}, "ground_state": {"method": "r²SCAN+rVV10", "program": "dft", "energy_above_hull_meV_per_atom": 123, "magnetic_order": "none"}, "notes_on_the_results": {"notes": ["The DFT code found the electrons' ground state again for the spectrum, with its own PAW datasets, at the structure that an earlier build had relaxed. The spectrum's ε₁ includes, at each photon energy, the part from the empty bands above those that are summed, and from the atoms' cores where their datasets allow that.", "The free electrons' plasma energy is 6.03 eV (5.7 along a, 5.9 along b and 6.5 along c). The plasmon is given for light polarised along c, where the crystal conducts best. With the transitions between bands, the lowest plasmon lies at 14.31 eV, where that polarisation's ε₁ rises through zero and ε₂, with the free electrons' part, is 0.60.", "For light polarised along c, the ε₂ of the transitions between bands is already over 1 at 0.3 eV, the lowest energy that is looked at, so no onset is given. A clear window, in which it stays under 1 just above the plasmon, is looked for only where the plasmon lies under 5 eV.", "At 633 nm, depending on the polarisation, it reflects 74% along a, 77% along b and 78% along c, a contrast of 4 points.", "The absorption of a small sphere of it in water has no strong, clear peak between 0.5 and 5 eV, but rises to 69 μm² per μm³ by 5 eV. The sphere's plasmon needs ε₁ near −3.5 and a small ε₂.", "ε₁ only grazes zero at the plasmon of 14.31 eV, so a small change in ε₁ would remove that crossing. At energies just above the plasmon it stays under 0.02, and it turns negative again at 14.55 eV. Its widest positive stretch after that is from 14.87 eV to the spectrum's end, at 18.89 eV.", "The remaining notes are on the crystal's structure and ground state.", "Started from a learned potential's guess instead, DFT relaxes the crystal into another form, with space group Fmmm and 33.08 Å³ per atom, which is 44 meV per atom lower.", "The crystal lies 123 meV per atom above another structure of this formula, a measured one (COD 9009658) in space group R-3m."]}, "run_times": {"this_property": ["r²SCAN+rVV10 single point with independent-particle optics (8 atoms, 240 k-points, 71 empty bands, k·p interpolation between 120 of the k-points): 91 s on 16 vCPUs (Intel Xeon)."]}}